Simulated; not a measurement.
{"formula": "C17H11NO", "space_group": "P-1", "property": "band gap under pressure", "method": {"name": "r²SCAN+rVV10, from cells of slightly less and more volume with the shape and atoms relaxed, at 0 K", "program": "dft", "known_error": "In our tests of r²SCAN on nine mostly stiff crystals without moments, the gap's dE/d ln V was on average 1.0 eV from the measured one and its dE/dP 7 meV per GPa, though a soft crystal's error per GPa can be many times that."}, "notes": ["Its molecules, chains or layers are only weakly bound to one another, so the modulus, and any slope per GPa, is rough.", "The remaining notes are on the crystal's structure and ground state.", "In a crystal of molecules, the gap in r²SCAN+rVV10 was typically 35 to 45% narrower than by G₀W₀ in our tests."], "values": {"gap_slope_with_pressure_meV_per_GPa": -119, "gap_slope_with_log_volume_eV": 1.47, "least_direct_gap_slope_with_log_volume_eV": 1.43, "hydrostatic_bulk_modulus_GPa": 12.3}, "structure": {"cell": {"a": 3.819, "b": 10.686, "c": 14.723, "alpha": 74.14, "beta": 86.53, "gamma": 83.34}, "sites": [["C", "2i", 0.0243, 0.0347, 0.2071], ["C", "2i", 0.0298, 0.3965, 0.4184], ["C", "2i", 0.079, 0.3888, 0.3251], ["C", "2i", 0.0825, 0.5109, 0.752], ["C", "2i", 0.1163, 0.9366, 0.2884], ["C", "2i", 0.1145, 0.5024, 0.8452], ["C", "2i", 0.1262, 0.0156, 0.1192], ["C", "2i", 0.1768, 0.2966, 0.4917], ["C", "2i", 0.2799, 0.2796, 0.3067], ["C", "2i", 0.3068, 0.8206, 0.2823], ["C", "2i", 0.3181, 0.9002, 0.1122], ["C", "2i", 0.314, 0.3801, 0.8846], ["C", "2i", 0.3736, 0.1879, 0.4732], ["C", "2i", 0.4099, 0.8008, 0.1939], ["C", "2i", 0.3933, 0.3203, 0.8122], ["C", "2i", 0.4242, 0.1802, 0.3804], ["C", "2i", 0.4318, 0.3358, 0.9776], ["H", "2i", 0.0169, 0.5746, 0.8818], ["H", "2i", 0.0383, 0.95, 0.3575], ["H", "2i", 0.0567, 0.0925, 0.056], ["H", "2i", 0.1315, 0.5207, 0.5666], ["H", "2i", 0.1268, 0.8746, 0.7889], ["H", "2i", 0.1353, 0.303, 0.5639], ["H", "2i", 0.3251, 0.2736, 0.2344], ["H", "2i", 0.3748, 0.744, 0.3458], ["H", "2i", 0.402, 0.8879, 0.0433], ["H", "2i", 0.4199, 0.9033, 0.635], ["H", "2i", 0.4914, 0.1106, 0.5305], ["O", "2i", 0.2523, 0.4005, 0.7321], ["N", "2i", 0.4707, 0.6978, 0.9456]], "relaxed_in": "r²SCAN+rVV10", "starting_structure": "a measured one from the Crystallography Open Database"}, "ground_state": {"method": "r²SCAN+rVV10", "program": "dft", "energy_above_hull_meV_per_atom": 231, "band_gap_eV": 2.27, "magnetic_order": "none"}, "notes_on_the_results": {"notes": ["With 2% less and more volume (steps of 0.02 in ln V), and the shape and atoms relaxed, the pressure changes by +0.27 and −0.22 GPa, which is a bulk modulus of 12.3 GPa. Each 1% of volume changes a by 0.50%, b by 0.28% and c by 0.24%, and the angles too.", "The r²SCAN+rVV10 gap changes by −30 meV when squeezed and by +29 meV when stretched, so dE/d ln V is 1.47 eV and dE/dP is −119.2 meV per GPa.", "The least direct gap changes by −29 meV when squeezed and by +28 meV when stretched, so its dE/d ln V is 1.43 eV and its dE/dP is −116.5 meV per GPa.", "The remaining notes are on the crystal's structure and ground state.", "Its volume ends 9% smaller than in the measured structure from which it began. The calculation leaves out thermal and zero-point expansion."]}, "run_times": {"this_property": ["r²SCAN+rVV10 relaxation in a fixed cell, 11 runs (60 atoms, 72 k-points): from 29 s (1 step) to 2.7 min (7 steps) on 16 vCPUs (Intel Xeon), summing to 18 min.", "r²SCAN+rVV10 single point with band energies, 3 runs (60 atoms, 20 k-points, bands at 37 k-points): 8 to 27 s each on 16 vCPUs, summing to 47 s.", "Together these used 5.0 vCPU-hours."]}}